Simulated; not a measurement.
{"formula": "Mg3Zn", "space_group": "Cmcm", "property": "electron–phonon coupling and superconductivity", "method": {"name": "An attempt at harmonic phonons and their coupling to the electrons by linear response in r²SCAN, without spin–orbit coupling", "program": "dft", "known_error": "In our tests, several metals that have been made had an imaginary phonon in PBEsol, and of the 48 that didn't, three had one in r²SCAN."}, "caution": "The crystal's structure or ground state is in some doubt; see the notes after the results.", "values": {"electron_phonon_coupling_lambda": null, "superconducting_temperature_K": null}, "structure": {"cell": {"a": 3.219, "b": 10.952, "c": 9.059}, "sites": [["Mg", "4c", 0, 0.0395, 0.25], ["Mg", "8f", 0, 0.3643, 0.0348], ["Zn", "4c", 0, 0.7551, 0.25]], "relaxed_in": "r²SCAN", "starting_structure": "a calculated one from the Open Quantum Materials Database"}, "ground_state": {"method": "r²SCAN", "program": "dft", "energy_above_hull_meV_per_atom": 10, "magnetic_order": "none"}, "notes_on_the_results": {"notes": ["No value is given. In r²SCAN it has an imaginary harmonic phonon, of 3.9i meV at q = (0.5, 0.5, 0) in the reciprocal axes of the cell that is given. The crystal may distort, or be held by its atoms' own motion, or the functional may be wrong. A mode this small can also come from too few k-points. In that phonon, Zn has 57% of the atoms' mean square displacement and Mg 43%. That displacement is 58% along a, 21% along b and 20% along c. Of the mean square motion between Zn and its nearest neighbours (Mg), 3% is along the bonds and the rest across them. There were 2 runs, in which the phonons' mesh, the k-points and the Fermi surface's mesh stood for supercells of the following widths. At 13, 40 and 79 Å, a calculated phonon was imaginary, at 1.9i meV. At 17, 34 and 103 Å, a calculated phonon was imaginary, at 3.9i meV.", "The remaining notes are on the crystal's structure and ground state.", "Learned potentials relaxed some other structures of this formula and put them higher, and DFT didn't calculate them, so one may still be lower."]}, "run_times": {"this_property": ["r²SCAN single point, 2 runs (8 atoms): 6 s (80 k-points) and 14 s (600 k-points) on 4 vCPUs (Intel Xeon).", "r²SCAN relaxation (8 atoms, 288 k-points, 4 steps): 12 s on 16 vCPUs (Intel Xeon).", "r²SCAN DFPT electron–phonon coupling with its ground state, Boltzmann resistivity and Eliashberg equations, completed despite an imaginary phonon (8 atoms, 324 k-points, 12-point q-mesh, 2,592-point fine k- and q-mesh): 54 min on 60 vCPUs (Intel Xeon).", "r²SCAN DFPT electron–phonon coupling with its ground state, Boltzmann resistivity and Eliashberg equations, stopped early after an imaginary phonon (8 atoms, 192 k-points, 24-point q-mesh): 2.7 min on 60 vCPUs (Intel Xeon).", "Together these used 57 vCPU-hours."]}}